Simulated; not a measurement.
{"film": "amorphous In–Ga–Zn oxide (In:Ga:Zn = 3:1:1)", "defect": "one added H", "method": "Plane-wave PAW DFT in VASP 6.6.1, with the potentials In_d, Ga_d_GW, Zn, O and H, at 450 eV, in a periodic amorphous cell of about 72 metal atoms, made self-consistent at the one k-point (¼, ¼, ¼). Each run begins with a rough one in PBEsol, which in a charged cell gives a BRMIX warning, as it starts from neutral atoms. Every run is a single point at a structure that r²SCAN relaxed in our DFT code, in a cell that a learned potential had quenched. A defect's structure is a minimum from a search about one site. It needn't be the lowest there, nor its charge the stable one. The cell has one defect for about 100 O, and a uniform background cancels any charge. Its O are matched to the perfect film's by the least movement, which also names any vacant site, and a distance from the defect is from the nearest of that site and its H. r²SCAN and LAK are meta-GGAs, and HSE06 is a screened hybrid. A quadrupole coupling, as NMR sees it, is C_Q = eQV_zz/h, where V_zz is the largest principal value in size of the electric field gradient at the nucleus, with the atoms at rest and no spin. η is that tensor's asymmetry, from 0 to 1, and near 1 the sign of C_Q means little. Q is 2.85783 for ²H, −25.58 for ¹⁷O, 772 for ¹¹⁵In, 107 for ⁷¹Ga and 122 for ⁶⁷Zn, in mb (Pyykkö, Mol. Phys. 116, 1328, 2018), the last good to 8%. The cores are frozen, so their polarisation is left out. The atoms described are any H, any hydroxyl's O, the nearest metal to any H on metal and, where electrons are trapped, the nearby metal or pair of metals whose spheres gain most s electrons in r²SCAN. Beside an H, those must also match the metals that hold the electrons in our DFT code. If that leaves no O or no metal, the most changed one is added, which is that within 4 Å whose 1s level the defect moves most, up or down. In, Ga and Zn count as bonded to O within 2.65, 2.35 and 2.5 Å, and to H within 2.45, 2.2 and 2.25, and H to O within 1.3.", "film's_making": "The film is modelled by 8 cubic, periodic and stoichiometric cells of 168 atoms, with no surface and no hydrogen of their own. A learned potential cooled each from a melt, at 10 K/ps from 1,900 to 700 K, at no pressure. r²SCAN relaxed the cells to zero pressure, though a cube keeps a shear stress of about 1 GPa, and aged them: it put a vacancy (neutral, and +2) or a proton at each O, or a hydride beside each metal atom, relaxed, undid that and relaxed again, and kept any form that was over 0.04 eV lower with no O–O or metal–metal bond. A wider search can still find lower ones. A sputtered or ALD film isn't made so, and its structure may differ.", "known_errors": "Against PySCF's r²SCAN with all electrons in 11 small molecules, the gradients at In, Ga and Zn were on average 10 to 12% too small with the usual potentials, and 2 to 4% with semicore ones, which free the next s and p shells. With either they were about 4% too small at O, and 3% too large at H. In four cells of amorphous InGaZnO₄, semicore potentials raised In's by 10%, Ga's by 9% and Zn's by 4%. No value here is corrected for that. In five defects' cells with the usual potentials, a cutoff of 600 eV or four k-points moved an element's in r²SCAN by under 1% on average. No larger cell was tried, and no second code has repeated a film.", "lab_check": "Against seven measured couplings of Zn, Ga and O in crystalline oxides and hydroxides, r²SCAN's median miss was 20%, which misses our bar of 15%, LAK's 20% and HSE06's 18%. r²SCAN's were 20 to 26% too small at three Ga, 43% at the one Zn, and up to 17% too large at three O. With semicore potentials, which we tried afterwards, its median miss was 18%. We found none at In or H, or in a film.", "series": "Quadrupole couplings: added H atoms in amorphous In–Ga–Zn oxide (In:Ga:Zn = 3:1:1)", "cell": {"name": "cell 1, site 127", "atoms_with_no_defect": "In42 Ga14 Zn14 O98", "side_Å": 13.01, "film's_density_g/cm³": 6.27}, "charge": "+1", "hydrogen_is": "a hydroxyl", "atoms_within_4_Å_of_the_defect_or_described_below,_by_their_numbers_in_this_cell,_xyz_in_Å": "H 168: 0.00 0.00 0.00; O 102: 0.56 0.79 0.14; O 120: -0.50 -1.95 -0.81; In 37: 0.52 1.51 -2.05; O 115: 0.94 -1.32 2.06; Zn 60: -0.35 -2.41 1.10; O 151: -1.45 1.88 -1.25; In 15: 2.42 -0.05 1.16; Ga 51: 1.23 -1.90 -1.51; In 39: -0.75 2.59 0.73; O 114: 0.64 -0.47 -2.78; Zn 69: -0.59 -0.21 2.84; O 127: 2.75 -1.05 -0.75; Ga 48: -2.68 0.49 -1.59; O 133: -1.88 -1.57 2.14; O 143: -0.79 1.70 2.71; O 118: -3.61 -0.38 -0.24; O 134: 1.79 -3.26 0.03; O 110: 1.31 3.16 1.55; O 148: 1.32 3.31 -1.32; O 137: 3.56 1.47 0.23; Ga 50: 2.45 3.02 0.10; O 122: -2.43 -0.53 -3.06; O 92: 2.37 0.91 3.06", "nuclei": [{"nucleus": "²H of atom 168", "is": "a hydroxyl's H", "neighbours_(and_how_many_O_each_metal_has)": "nearest O at 0.977 and 2.17 Å; its O has In at 2.28 Å (6 O), In at 2.30 Å (6 O), In at 2.31 Å (6 O)", "C_Q_MHz": {"r²SCAN": 0.265, "LAK": 0.264, "HSE06": 0.266}, "η": {"r²SCAN": 0.03, "LAK": 0.03, "HSE06": 0.03}}, {"nucleus": "¹⁷O of atom 102", "is": "a hydroxyl's O", "neighbours_(and_how_many_O_each_metal_has)": "In at 2.28 Å (6 O), In at 2.30 Å (6 O), In at 2.31 Å (6 O); H at 0.977 Å", "from_the_defect_Å": 0.98, "in_the_perfect_film": "In at 2.13 Å (6 O), Ga at 2.13 Å (5 O), In at 2.16 Å (6 O), In at 2.17 Å (6 O)", "moved_from_there_Å": 0.61, "in_the_perfect_film_in_r²SCAN": {"C_Q_MHz": 1.9, "η": 0.89}, "C_Q_MHz": {"r²SCAN": -6.28, "LAK": -6.61, "HSE06": -6.23}, "η": {"r²SCAN": 0.22, "LAK": 0.19, "HSE06": 0.25}}, {"nucleus": "¹¹⁵In of atom 15", "is": "the most changed metal within 4 Å", "neighbours": "O at 2.12, 2.13, 2.14, 2.17, 2.28 and 2.32 Å; nearest metal In at 3.05 Å", "from_the_defect_Å": 2.68, "in_the_perfect_film": "O at 2.13, 2.14, 2.16, 2.16, 2.18 and 2.39 Å; nearest metal Ga at 3.05 Å", "moved_from_there_Å": 0.1, "in_the_perfect_film_in_r²SCAN": {"C_Q_MHz": 158, "η": 0.72}, "C_Q_MHz": {"r²SCAN": 243, "LAK": 243, "HSE06": 255}, "η": {"r²SCAN": 0.38, "LAK": 0.38, "HSE06": 0.39}}], "other_atoms_within_4_Å": {"columns": "the atom (and its neighbours), its distance from the defect in Å, C_Q in MHz in the perfect film in r²SCAN, the same here in r²SCAN, LAK and HSE06, and η here in r²SCAN", "rows": ["O 120 (InGaZn) 2.17 3.30 3.34 3.15 3.43 0.69", "In 37 (6 O) 2.60 171 231 229 243 0.35", "O 115 (In2Zn2) 2.62 3.03 2.98 2.83 3.13 0.90", "Zn 60 (4 O) 2.68 -14.6 -14.4 -14.7 -15.0 0.72", "O 151 (In3Ga) 2.68 -2.18 -2.36 -2.23 -2.41 0.74", "Ga 51 (5 O) 2.72 -15.0 -16.0 -16.2 -16.8 0.86", "In 39 (6 O) 2.79 160 -92 -91 -95 0.62", "O 114 (In2GaZn) 2.89 2.36 2.34 2.15 2.51 0.96", "Zn 69 (4 O) 2.91 -15.4 15.8 16.0 -16.4 0.99", "O 127 (In2Ga2) 3.04 -2.25 -2.26 -2.18 -2.33 0.52", "Ga 48 (4 O) 3.16 19.0 17.9 17.9 18.5 0.65", "O 133 (InGaZn2) 3.25 -3.46 -3.54 -3.34 -3.66 0.20", "O 143 (InGaZn2) 3.30 1.49 1.48 1.35 1.60 0.63", "O 118 (InGa2) 3.64 6.03 6.08 5.62 6.34 0.53", "O 134 (InGa2) 3.72 3.74 3.76 3.46 3.99 0.59", "O 110 (In2GaZn) 3.76 -3.02 3.28 3.17 3.37 0.86", "O 148 (In3Ga) 3.80 -2.40 2.81 2.68 2.88 0.54", "O 137 (In3Ga) 3.86 2.22 3.15 3.00 3.26 0.50", "Ga 50 (4 O, was 5 O) 3.88 11.7 20.0 20.1 20.6 0.63", "O 122 (In2Ga) 3.94 5.30 5.29 4.78 5.60 0.58", "O 92 (InZn3) 3.98 2.83 3.08 2.89 -3.24 0.98"]}, "run_times": ["r²SCAN ground state, with core levels and field gradients, in VASP, 2 runs (168 to 169 atoms): 529 to 826 s each on 16 vCPUs (AMD EPYC, Intel Xeon).", "LAK ground state, with core levels and field gradients, in VASP (169 atoms): 619 s on 16 vCPUs (Intel Xeon).", "HSE06 ground state, with core levels and field gradients, in VASP (169 atoms): 3,244 s on 16 vCPUs (AMD EPYC)."]}